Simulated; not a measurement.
{"formula": "Tb2Ru2O7", "space_group": "Fd-3m", "property": "vacancy", "of": {"defect": "Tb vacancy", "charge": 0}, "method": {"name": "r²SCAN supercell, relaxed in a fixed cell", "program": "our DFT code", "known_error": "In 25 pure metals the vacancy's energy was 0.3 eV from the measured one on average and up to 1.1 eV off, and five vacancies other than O's in compounds with a gap were 0.2 to 1.1 eV too low; no alloy or metallic compound was checked, and of magnetic compounds only two oxides, whose O vacancies were 0.3 and 0.9 eV too high."}, "notes": ["It is in an antiferromagnetic supercell of 88 atoms that repeats every 10.2 Å.", "The 4f electrons of Tb are held in the core, so a vacancy's electrons or holes can't change their number here. If they do in the real crystal, the vacancy takes less energy.", "In the compound the chemical potential of Tb is at most its element's, and wherever it is lower, the vacancy costs less by as much.", "Only the neutral defect was calculated, though in a crystal with a gap a charged one may cost less.", "The remaining notes are on the crystal's structure and ground state.", "Tb is calculated as trivalent, with its 4f electrons held in the core, so their moment and levels are left out. Its PAW file is pslibrary's, regenerated with an added f projector that was set by agreement with VASP.", "Tb's filled 4f level can really lie above the anions' bands, and narrow the gap greatly.", "r²SCAN can choose the wrong magnetic order, or give one to a crystal that really has none."], "caution": "The crystal's structure or ground state is in some doubt; see the notes after the results.", "values": {"formation_energy_with_its_atom_put_in_its_element_eV": 9.23, "the_same_with_no_atom_moved_eV": 11.75, "element_as": "hcp Tb (space group P6_3/mmc; taken without spin, though weak 5d moments would lower that metal by about 20 meV per atom in r²SCAN with 4f frozen)", "change_of_net_moment_without_4f_moments_muB": 2.9}, "structure": {"origin_choice": 2, "cell": {"a": 10.173}, "sites": [["Tb", "16c", 0, 0, 0], ["Ru", "16d", 0.5, 0.5, 0.5], ["O", "8a", 0.125, 0.125, 0.125], ["O", "48f", 0.4143, 0.125, 0.125]], "relaxed_in": "r²SCAN", "starting_structure": "a calculated one from the Materials Project"}, "ground_state": {"method": "r²SCAN", "program": "our DFT code", "energy_above_hull_meV_per_atom": 0, "magnetic_order_without_4f_moments": "antiferromagnetic", "kind_of_order_is_decided_in_this_method": false}, "notes_on_the_results": {"notes": ["Relaxing moves the nearest atoms: 8 O by between 0.01 Å inwards and 0.28 Å outwards.", "The crystal's gap in r²SCAN is 0.13 eV, and the vacancy leaves 2.0 empty states in it, about 0.1 eV above the valence band.", "A learned potential (PET-OMat) gave DFT its first guess, and found no other low minimum by pushing the atoms around this vacancy. Eight further starting structures for DFT had a new bond between two of the vacancy's anions, or one anion moved into the empty site. Those gave no clearly lower form. Also relaxed: the same site from a starting structure with bonded anions, 4.09 eV higher (its largest move is O's 1.28 Å and its shortest new contact is O–O at 1.47 Å); the same site from a starting structure with bonded anions, 4.21 eV higher (its largest move is O's 0.58 Å and its shortest new contact is O–O at 1.49 Å).", "The remaining notes are on the crystal's structure and ground state.", "The magnetic order is undecided, since the states that were compared may fill their orbitals differently.", "In its magnetic order, a distortion shifts atoms by up to 0.02 Å, which is averaged out in the structure that is given.", "Without a U, the gap in r²SCAN of a compound with moments on an open d shell can be several times too narrow.", "The ground state leaves out spin–orbit coupling, which is strong on Ru, and can change or remove the moments, and with them the order and any gap."]}, "run_times": {"this_property": ["The learned potential PET-OMat, relaxations of a supercell with a vacancy (87 atoms, 1 defect position): 66 s on 16 vCPUs (Intel Xeon).", "Our DFT code, r²SCAN relaxation in a fixed cell, 10 runs (16 k-points, spin-polarised): from 71 s (88 atoms, 5 steps) to 18 min (87 atoms, 24 steps) on 16 vCPUs, summing to 63 min.", "Our DFT code, r²SCAN single point, 12 runs (spin-polarised): from 20 s (44 atoms, 32 k-points) to 2.4 min (87 atoms, 16 k-points) on 16 vCPUs, summing to 15 min.", "Together these used 21 vCPU-hours.", "Its runs, timed or not, include those on the perfect crystal, but not any shared ones behind its element's energy."]}}